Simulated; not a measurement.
{"formula": "KPb2Cl5", "space_group": "P2_1/c", "property": "the optical frequencies, with the atoms that move in each", "method": {"name": "lattice dynamics at Γ, starting from the crystal as relaxed in r²SCAN+rVV10", "program": "our DFT code", "run_in": "r²SCAN+rVV10", "as_run": ["Our DFT code calculated the vibrations at Γ from displacements in r²SCAN+rVV10, for the relaxed crystal."], "in_general": "The harmonic frequencies at the zone centre of the primitive cell are calculated in the ground state's own method and magnetic order, for a metal or an insulator. They leave out the longitudinal shift, anharmonicity and the rest of the zone, so they can't show that a crystal is stable. Against 15 or more crystals' measurements, r²SCAN's and HSE06's highest frequency was typically 2 or 3% off, more if soft. Our DFT code gives the force constants, or VASP the forces on displaced atoms, from which our own scripts take them. The scripts impose the crystal's symmetry and the acoustic sum rule, and find the modes."}, "notes": ["Our DFT code calculated the vibrations at Γ from displacements in r²SCAN+rVV10, for the relaxed crystal."], "structure": {"cell": {"a": 8.81, "b": 7.871, "c": 12.409, "beta": 89.98}, "sites": [["K", "4e", 0.0088, 0.0513, 0.3302], ["Pb", "4e", 0.2449, 0.5689, 0.4931], ["Pb", "4e", 0.5065, 0.0124, 0.3248], ["Cl", "4e", 0.0422, 0.1786, 0.0843], ["Cl", "4e", 0.2638, 0.6891, 0.7222], ["Cl", "4e", 0.2702, 0.156, 0.8113], ["Cl", "4e", 0.2747, 0.5386, 0.9988], ["Cl", "4e", 0.4571, 0.1671, 0.0978]], "relaxed_in": "r²SCAN+rVV10", "starting_structure": "a measured one from the Crystallography Open Database"}, "values": {"lowest_optical_vibration_at_Γ_in_cm⁻¹": 31, "highest_vibration_at_Γ_without_the_longitudinal_shift_in_cm⁻¹": 221}, "notes_on_the_results": {"notes": ["Optical vibrations at Γ in cm⁻¹, each with the element that has the largest share of its kinetic energy: 31 (95% Pb), 35 (84% Pb), 36 (88% Pb), 37 (94% Pb), 38 (94% Pb), 40 (85% Pb), 41 (88% Pb), 42 (57% Pb), 44 (91% Pb), 47 (81% Pb), 47 (52% Pb), 48 (82% Pb), 52 (77% Pb), 52 (82% Pb), 57 (50% Cl), 58 (73% Pb), 59 (66% Pb), 59 (72% Pb), 64 (76% Pb), 67 (51% Cl), 69 (75% Pb), 70 (52% Pb), 77 (62% Cl), 77 (41% Pb), 78 (69% Cl), 78 (46% Cl), 79 (39% K), 82 (60% Cl), 83 (42% Cl), 84 (83% Cl), 87 (59% Cl), 91 (58% Pb), 94 (82% Cl), 94 (62% Cl), 95 (54% K), 97 (59% K), 102 (51% K), 103 (78% Cl), 105 (66% Cl), 107 (58% Cl), 109 (79% Cl), 113 (77% Cl), 113 (50% K), 114 (50% Cl), 115 (73% Cl), 115 (63% Cl), 115 (49% Cl), 118 (67% Cl), 118 (65% Cl), 120 (77% Cl), 122 (82% Cl), 123 (61% K), 127 (82% Cl), 130 (48% K), 131 (84% Cl), 131 (96% Cl), 133 (68% Cl), 134 (80% Cl), 136 (94% Cl), 136 (92% Cl), 137 (76% Cl), 140 (95% Cl), 143 (95% Cl), 144 (92% Cl), 145 (96% Cl), 147 (92% Cl), 149 (94% Cl), 150 (96% Cl), 154 (95% Cl), 155 (92% Cl), 160 (97% Cl), 161 (87% Cl), 161 (94% Cl), 161 (96% Cl), 164 (95% Cl), 165 (96% Cl), 168 (95% Cl), 169 (96% Cl), 171 (97% Cl), 171 (95% Cl), 178 (95% Cl), 178 (93% Cl), 180 (95% Cl), 183 (95% Cl), 194 (95% Cl), 201 (94% Cl), 201 (96% Cl), 203 (98% Cl), 209 (96% Cl), 214 (97% Cl), 217 (92% Cl), 220 (98% Cl), 221 (99% Cl). In a polar crystal these are the transverse frequencies.", "Each element's frequency in cm⁻¹, if one of its atoms moved in every primitive cell, all in step, with the other atoms held, as a root mean square over sites and directions: K 105, Pb 69 and Cl 145. The root mean square of all the frequencies at Γ, with the three acoustic ones as zero, is 126 cm⁻¹."]}, "run_times": {"this_calculation": ["Our DFT code, r²SCAN+rVV10 finite-difference Γ-point phonons with their ground state (32 atoms, 18 k-points): 2.3 h on 16 vCPUs (AMD EPYC)."]}}